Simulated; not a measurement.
{"formula": "Ba3CdTa2O9", "space_group": "P-3m1", "property": "point defect", "of": {"defect": "Ba vacancy", "site": ["Ba", "2d", "1/3", "2/3", 0.3369]}, "method": {"name": "r²SCAN supercell at one k-point, searched from several starting structures in PBEsol, corrected for its size, and set against HSE06's band edges", "program": "VASP 6.6.1, with our DFT code for the band edges and the permittivity, and pydefect 0.10.1 for the correction", "known_error": "This sort of defect wasn't checked systematically, but donors' levels deeper than 0.1 eV were 0.4 eV from measured ones on average, and anion vacancies' 0.6 eV, and localised holes were up to 0.8 eV too deep; formation energies were 0.5 eV off for Schottky and Frenkel pairs, nearly all in halides, and a like calculation of neutral oxygen vacancies was 0.8 eV off."}, "notes": ["At a charge of 0 or above, the vacancy's holes can bond the anions around it in many ways. So further starting structures brought those anions together, or moved one towards the empty site. The most promising new structures, if any, were also relaxed in r²SCAN, and count where it finds them clearly lower. A still lower one isn't ruled out.", "In such a compound of Ta, HSE06's gap may be too wide as well as too narrow, and the levels' depths err with it. The edges' error also passes into the formation energies of charged states, and of those with a shallow or localised carrier.", "The remaining notes are on the crystal's structure and ground state.", "In a wide-gap oxide of Ti, V, Nb, Ta, Mo or W, the gap in r²SCAN is typically 0 to 15% below the measured edge of absorption, by our tests.", "With spin–orbit coupling a gap in r²SCAN is usually too narrow, so it needn't be nearer the real one than the gap without."], "caution": "Some of these results are doubtful; see the notes after them.", "structure": {"cell": {"a": 5.885, "c": 7.273}, "sites": [["Ba", "1a", 0, 0, 0], ["Ba", "2d", "1/3", "2/3", 0.3369], ["Cd", "1b", 0, 0, 0.5], ["Ta", "2d", "1/3", "2/3", 0.832], ["O", "3e", 0.5, 0, 0], ["O", "6i", 0.1767, 0.8233, 0.6864]], "relaxed_in": "r²SCAN", "starting_structure": "a calculated one from the Materials Project"}, "values": {"host_band_gap_eV": 5.09, "stable_charges": [2, -1, -2], "further_charges_may_be_stable": true, "transition_levels": [{"charges": "+2/-1", "above_valence_band_eV": 0.73, "below_conduction_band_eV": 4.36}, {"charges": "-1/-2", "above_valence_band_eV": 1.0, "below_conduction_band_eV": 4.09, "kind": "hole localised at the defect"}], "formation_energy_with_fermi_level_at_valence_band_top_eV": {"+2": 1.97, "0": 3.52, "-1": 4.18, "-2": 5.18}, "formation_energy_with_fermi_level_in_mid_gap_eV": 0.08, "growth_for_these_energies": {"favours_the_defect": "most", "chemical_potentials_from_elements_at_0_K_eV": {"Ba": -5.84}, "in_equilibrium_with": ["O₂ gas at 1000 K and 1 bar", "solid CdO from the Materials Project", "solid BaTa₂O₆ (structure by analogy)"]}, "opposite_growth": {"chemical_potentials_from_elements_at_0_K_eV": {"Ba": -2.55}, "in_equilibrium_with": ["elemental Cd", "solid Ba₄Ta₂O₉ from the Materials Project"], "adds_to_formation_energy_eV": 3.29}, "unpaired_electrons": {"+2": 0, "-1": 1, "-2": 0}, "capture_of_a_carrier": {"charge_before": -1, "captures": "electron", "zero_phonon_line_eV": 4.09, "relaxation_energy_eV": 1.4, "mean_phonon_energy_meV": 50, "huang_rhys_factor": 28.2, "classical_barrier_to_nonradiative_capture_eV": 1.29, "emission_peak_if_radiative_eV": 2.69, "emission_width_at_300_K_eV": 0.72}}, "ground_state": {"method": "r²SCAN", "program": "our DFT code", "energy_above_hull_meV_per_atom": 0, "magnetic_order": "none"}, "notes_on_the_results": {"notes": ["Charges from +2 to −2 were calculated, in a supercell of 90 atoms whose images lie 10.2 Å apart. There, at one mean-value k-point, away from Γ, VASP relaxed 30 defect structures with PBEsol, and then, with r²SCAN, the best at each charge that the defect held. A relaxation stops, often at its first step in the second functional, once it is predicted to gain under 4 meV more in the first or 8 meV in the second, and that gain is counted. One that runs out of steps may have up to 50 meV left. The size correction (after Kumagai and Oba) uses a static permittivity of 32 to 52 by axis. Of two sites it is on the one that is lowest at a charge of −2, by 0.49 eV in PBEsol. Its other charges were started only there, and on another site its levels may differ.", "Aligned by the mean electrostatic potential, HSE06's valence-band top lies 0.74 eV below r²SCAN's, and its conduction-band bottom 0.28 eV above r²SCAN's, whose gap is 4.07 eV with the supercell's settings. These values leave out spin–orbit coupling, which narrows the ground state's gap by 0.14 eV. Unless it is said below, a deep level stays put while those edges move, so its depth changes by that edge's shift.", "The level (+2/−1) is where those two charges cross, but the charge +1 may be stable between them, since its electron might trap itself in so polar a crystal, and no distortion that would trap it was calculated. Whatever that state's energy, the charges +2 and 0 cross 0.77 eV above the valence-band top and 4.32 eV below the conduction-band bottom. At the level (−1/−2) the hole is localised on a pair of O that were 2.73 Å apart. Its energy is taken from the orbital that it empties, in the distorted cell with that orbital filled, since r²SCAN would spread it out, and moves with the valence-band top from r²SCAN to HSE06.", "At a charge of −2, its 12 nearest O (at first 2.95 to 3.00 Å away) move about 0.1 Å outwards. At a charge of +2, its 12 nearest O (at first 2.95 to 3.00 Å away) move by up to 0.2 Å outwards and 0.6 Å inwards, and 4 atoms have between them formed 2 O–O bonds of 1.53 Å. At a charge of −1 the defect has the localised hole. It is shared by two O, which close from 2.73 to 2.36 Å and hold 50% and 34% of its orbital.", "At a charge of 0 it or the atoms near it can rearrange, but the best such structure that was found misses being stable by 0.08 eV where it comes nearest: its 12 nearest O (at first 2.95 to 3.00 Å away) move by up to 0.2 Å outwards and 0.6 Å inwards, and two O have formed a bond of 1.53 Å.", "At a charge of −1 the defect can capture an electron from the conduction-band bottom, which frees 4.09 eV. The atoms then move, by 3.7 amu^½ Å in mass-weighted distance, and give 1.40 eV to phonons, so the emission peaks at 2.69 eV. Of that relaxation, 0.34 eV is the correction for the cell's size, mostly for the ions' polarisation beyond it. The motion and its forces are only those within the cell. By the forces that set off that motion, the phonons' mean energy is 50 meV, and so the Huang–Rhys factor is 28. That makes the band 0.62 eV wide at half its height in the cold, and 0.72 eV at 300 K. The two states' parabolas cross 1.3 eV up, which is the classical barrier to capture without light. Any error in HSE06's gap passes into these energies. Stiff modes rule the phonons' mean energy, so the Huang–Rhys factor is a lower bound. In our tests in GaN, this method's emission peaks were 0.15 to 0.9 eV too low.", "These further numbers aren't settled. With a calculated band mass of 0.97 free-electron masses, a hydrogen-like model would bind the electron at a charge of +1 by roughly 0.027 eV.", "With the Fermi level at the valence-band top, Cd on Ba's site and a distant vacancy of Cd together cost 3.9 eV less, so there this vacancy may turn into such a pair. By this method a hole also traps itself in the perfect crystal, by 0.72 eV, so no more than the rest of its depth binds it to the defect.", "O₂ is taken as no richer than at 1000 K and 1 bar, and all else is at 0 K. With the Fermi level less than 2.51 eV below the conduction-band bottom its energy is below zero, so it would form until it had pushed the Fermi level back."]}, "run_times": {"this_property": ["Our DFT code, r²SCAN single point (15 atoms, 4×4×4 k-mesh): 4 s on 4 vCPUs (AMD EPYC 9R45).", "Our DFT code, HSE06 single point with band energies (15 atoms, 36 k-points, bands at 3 k-points): 76 s on 16 vCPUs (Intel Xeon).", "Our DFT code, r²SCAN single point with band energies (15 atoms, 100 k-points, bands at 4 k-points): 16 s on 4 vCPUs (Intel Xeon).", "Our DFT code, r²SCAN DFPT Γ-point phonons, permittivity and Born charges with their ground state (15 atoms, 4×4×4 k-mesh, further k-points of its own for the field's response): 34 s on 16 vCPUs (AMD EPYC).", "pydefect, finite-size charge corrections, 29 runs: 1 to 5 s each on 4 vCPUs, summing to 72 s.", "Its runs, timed or not, include those on the perfect crystal, and any on an element, but not those behind its hull of competing phases."]}}